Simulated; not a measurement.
{"subject": "Diffusion of one Rh adatom on monolayer 1T-PtS₂", "series": ["Adatoms on monolayer 1T-PtS₂, in which the adatom changes", "Rh adatoms on free-standing monolayers, in which the monolayer changes"], "substrate": "The cell has Pt₁₆S₃₂ and one adatom, in 14.09 × 14.09 Å at 60°, and is 18.0 Å high. The sheet is free-standing, with no atom held, and its unstrained r²SCAN+rVV10 lattice constant is 3.523 Å. The clean slab was relaxed in each semilocal method, also from one random shake, which found nothing lower by over 0.02 eV.", "method": {"r²SCAN+rVV10": "Plane-wave PAW in the DFT code, with a cutoff of 570 eV (the middle of a smooth one), 2 × 2 k-points centred on Γ, Gaussian smearing of 0.01 eV extrapolated to zero, and a dipole correction. Spin is collinear, with a free moment. Each site and saddle is converged to 0.03 eV/Å on DFT's own forces, and each saddle's DFT curvature along its path is negative or nearly zero, unless a doubt says otherwise. Forces had an SCF tolerance of 1e-6 eV an atom, which is looser than the default. Each energy had the default, and the program's search for lower electronic states.", "rev-vdW-DF2": "Converged in the same way at its own lattice constant (+0.8%), with a cutoff of 420 eV. Its points began at r²SCAN+rVV10's, and it had no search of its own for other sites or paths.", "PBEsol": "Converged in the same way at its own lattice constant (+0.3%), with a cutoff of 420 eV. Its points began at r²SCAN+rVV10's, and it had no search of its own for other sites or paths.", "HSE06+D3(BJ)": "Single points on r²SCAN+rVV10's structures, at 420 eV, with the search for lower electronic states. D3 has its published weights, under which its coefficients can jump along a path, so the barriers are HSE06's without it. Only each route's highest saddle was repeated.", "search": "The learned potential PET-MAD-S v1.6.0, corrected to this case's 44 r²SCAN+rVV10 points, proposed the structures. From 8 unlike places it found 4 sites and traced 4 paths between sites. Exchange with the surface's atoms isn't covered. Every energy here is DFT's, but which sites a saddle joins, and the stability of each point in other directions, rest on that corrected potential.", "left_out": "The energies have no zero-point or thermal part, and no spin–orbit coupling. The cell is neutral, and the surface has no defects but those named."}, "known_errors": ["Against 87 measured barriers on flat faces, mostly of metals, r²SCAN+rVV10's median error is 26% (0.08 eV), more often too high than too low, which misses our mark of 20%. Between cases that share an adatom or a substrate and differ by over 0.1 eV, it has the right order in 169 of 186 pairs, with a mean error of 47% of the mean difference. The measurements have errors too, and those of different laboratories sometimes differ severalfold. Only 9 of them aren't on metals (Ge(001), Si(001), TiO2(110), graphene), and there the median error is 31% (0.09 eV), or 26% in PBEsol.", "Against 26 measured adsorption energies of metal atoms, nearly all on metals, r²SCAN+rVV10's median error is 26% (0.53 eV; always guessing the measured median gives 15%), and it binds too strongly in 21. That misses our mark of 10%.", "A harder search from other starts, begun on another potential, was made for 10 random cases of this sort. It changed 1 of 8 barriers by over 0.03 eV (+0.03 eV), and 1 more had a value in only one of the searches. Rearranged structures are only met by chance, and it met one over 0.1 eV below the usual search's lowest in none of those cases. In one its lowest site was 0.4 eV (15%) higher.", "In 5 random cases on sheets, a wider cell changed barriers by a mean of 0.01 eV (2% of their mean size) and at most 0.02 eV, and adsorption energies by a mean of 0.03 eV (1% of their mean size) and at most 0.08 eV. In 1 case the larger cell gave no barrier."], "meanings": "An adsorption energy is from the clean slab and the free atom, and is negative where the atom binds. A barrier for hopping is the highest saddle on the lowest route that was found from the adatom's lowest site to a copy of it, less that site's energy. A structure counts as rearranged, and not as a site, if an atom of the slab has left its place, or if the adatom lies over 2 Å below where it would touch the slab from above (by covalent radii).", "doubts": ["Some of these results are doubtful; see the notes after them."], "energies_eV": {"barrier for hopping, in the easiest direction": {"r²SCAN+rVV10": 0.34, "rev-vdW-DF2": 0.333, "PBEsol": 0.352, "HSE06": 0.18}, "adsorption energy": {"r²SCAN+rVV10": -3.045, "rev-vdW-DF2": -3.392, "PBEsol": -3.892, "HSE06+D3(BJ)": -2.499}}, "agreement_between_methods": ["The barrier for hopping spans 0.172 eV among these 4 methods, or 57% of their mean size.", "The adsorption energy spans 1.393 eV among these 4 methods, or 43% of their mean size.", "They agree on the sign of each energy that more than one of them gives."], "rates_per_second": {"about": "At 25, 100, 250 and 400 °C, for crossing one copy of that saddle from the site that its barrier counts from, by transition-state theory with no tunnelling or recrossing. Every method takes r²SCAN+rVV10's prefactors, which treat the adatom alone, on a held slab, as a quantum harmonic oscillator. The prefactors haven't been checked against measurements, and an error of 0.1 eV in a barrier changes a rate 49-fold at 25 °C and 5.6-fold at 400 °C.", "hopping, in the easiest direction": {"prefactor": "5.3e12, 5.2e12, 5.1e12, 5.1e12 (from vibrations of 2.2, 5.2 and 5.6 THz at the site, and 3.2 and 3.9 THz across the saddle)", "r²SCAN+rVV10": "9.4e6, 1.3e8, 2.7e9, 1.5e10", "rev-vdW-DF2": "1.2e7, 1.7e8, 3.2e9, 1.6e10", "PBEsol": "5.9e6, 9.1e7, 2.1e9, 1.2e10", "HSE06": "4.8e9, 1.9e10, 9.5e10, 2.3e11", "fastest_over_slowest": "8.1e2, 2.1e2, 45, 19"}}, "routes_in_r²SCAN+rVV10": {"barrier for hopping, in the easiest direction": "Routes of this height span the whole plane. On the corrected potential one of them has 2 moves, of 1.9 and 1.9 Å, and advances by (1.8, 3.1) Å."}, "sites_and_saddles_in_r²SCAN+rVV10": {"lowest site": {"place": "0.4 Å from the site above Pt", "nearest_neighbours_A": "1 S at 2.15, 2 S at 2.44, 1 Pt at 2.57", "height_over_the_clean_slab's_outermost_atom_A": 1.07, "most_displaced_atom_of_the_slab": "S, by 0.49 Å", "adatom's_Bader_charge_e": 0.33, "adatom's_Hirshfeld_moment_muB": 0.52, "cell's_moment_muB": 1.0, "highest_filled_and_lowest_empty_level_at_the_sampled_k_points_from_the_vacuum_eV": {"r²SCAN+rVV10": [-5.41, -5.12], "HSE06+D3(BJ)": [-5.71, -4.77]}, "atoms_around_the_adatom_A": "Rh 0.00 0.00 0.00; S 1.75 1.01 -0.75; S -2.04 0.77 -1.10; S -0.35 -2.15 -1.10; Pt -0.47 -0.27 -2.51; Pt 3.20 -0.17 -2.23; Pt 1.45 2.86 -2.23; S 1.46 -1.19 -3.53; S -0.30 1.86 -3.53; S 3.19 -2.23 -1.02; S -0.34 3.88 -1.02"}, "saddle of the hop": {"energy_over_the_lowest_site_eV": 0.34, "place": "0.4 Å from the site above a chalcogen of the lower plane", "nearest_neighbours_A": "1 S at 2.24, 1 S at 2.26", "height_over_the_clean_slab's_outermost_atom_A": 1.34, "most_displaced_atom_of_the_slab": "S, by 0.12 Å", "adatom's_Bader_charge_e": 0.34, "adatom's_Hirshfeld_moment_muB": 0.81, "cell's_moment_muB": 1.0, "highest_filled_and_lowest_empty_level_at_the_sampled_k_points_from_the_vacuum_eV": {"r²SCAN+rVV10": [-5.39, -4.88], "HSE06+D3(BJ)": [-5.5, -4.6]}, "adatom's_rough_share_of_the_motion_along_the_path": 0.72, "atoms_around_the_adatom_A": "Rh 0.00 0.00 0.00; S 1.29 -1.23 -1.34; S -0.45 1.78 -1.32; S -2.05 -1.17 -1.32; Pt 1.38 0.81 -2.58; Pt -0.39 -2.25 -2.64; Pt -2.16 0.82 -2.63; S 3.13 1.82 -1.32; S -0.38 -0.20 -3.87"}, "other site 1": {"energy_over_the_lowest_site_eV": 0.04, "place": "the site above Pt", "nearest_neighbours_A": "2 S at 2.32, 1 S at 2.33, 1 Pt at 2.72", "height_over_the_clean_slab's_outermost_atom_A": 1.24, "most_displaced_atom_of_the_slab": "Pt, by 0.24 Å", "adatom's_Bader_charge_e": 0.34, "adatom's_Hirshfeld_moment_muB": 0.76, "cell's_moment_muB": 1.0, "highest_filled_and_lowest_empty_level_at_the_sampled_k_points_from_the_vacuum_eV": {"r²SCAN+rVV10": [-5.15, -5.02]}, "atoms_around_the_adatom_A": "Rh 0.00 0.00 0.00; S -1.69 0.97 -1.25; S 1.69 0.97 -1.25; S 0.00 -1.97 -1.23; Pt 0.00 0.02 -2.72; S -3.53 -2.03 -1.24; S 3.53 -2.03 -1.24; S 0.00 4.08 -1.24; Pt -1.77 -3.03 -2.48; Pt 1.78 -3.03 -2.48"}, "other site 2": {"energy_over_the_lowest_site_eV": 0.239, "place": "the site above a chalcogen of the lower plane", "nearest_neighbours_A": "2 S at 2.35, 1 S at 2.36", "height_over_the_clean_slab's_outermost_atom_A": 1.41, "most_displaced_atom_of_the_slab": "S, by 0.14 Å", "adatom's_Bader_charge_e": 0.34, "adatom's_Hirshfeld_moment_muB": 0.82, "cell's_moment_muB": 1.0, "highest_filled_and_lowest_empty_level_at_the_sampled_k_points_from_the_vacuum_eV": {"r²SCAN+rVV10": [-5.11, -4.88]}, "atoms_around_the_adatom_A": "Rh 0.00 0.00 0.00; S -1.64 -0.94 -1.40; S 1.64 -0.94 -1.40; S 0.00 1.93 -1.37; Pt -1.76 1.04 -2.69; Pt 1.76 1.04 -2.69; Pt 0.00 -2.02 -2.72; S 0.00 0.03 -3.96"}}, "clean_surface": {"band_edges_on_a_Γ_centred_3x3_mesh_from_the_vacuum_eV": {"r²SCAN+rVV10": [-6.68, -4.6], "HSE06+D3(BJ)": [-7.04, -4.33]}, "the_same_at_the_k_points_of_the_adatom's_runs,_which_can_miss_the_edges": {"r²SCAN+rVV10": [-6.68, -4.6], "HSE06+D3(BJ)": [-7.08, -4.33]}}, "free_atom": {"moment_muB": {"r²SCAN+rVV10": 3.0, "rev-vdW-DF2": 3.0, "PBEsol": 3.0, "HSE06+D3(BJ)": 3.0}}, "notes_on_the_results": {"doubts": ["The search in r²SCAN+rVV10 ended with a site or path that DFT hadn't converged and that might change a barrier."]}, "run_times": ["r²SCAN+rVV10 scan of a sheet's lattice constant in the DFT code (3 atoms): 19 s on 8 vCPUs (AMD EPYC).", "r²SCAN+rVV10 relaxation of a clean slab (48 atoms): 124 s on 16 vCPUs (AMD EPYC).", "search for sites and paths on the learned potential PET-MAD-S v1.6.0 (49 atoms): 186 s on 8 vCPUs (AMD EPYC).", "r²SCAN+rVV10 single points that steer the search in the DFT code, 9 runs (49 atoms): 12 to 24 s each on one H100.", "search for sites and paths on the learned potential PET-MAD-S v1.6.0, corrected to the DFT points so far, 7 runs (49 atoms): 300 to 2,667 s each on 8 vCPUs (AMD EPYC, Intel Xeon).", "r²SCAN+rVV10 points that settle a minimum, and its search for lower states, in the DFT code, 3 runs (49 atoms): 39 to 64 s each on one H100.", "r²SCAN+rVV10 points that settle a saddle, and its search for lower states, in the DFT code, 2 runs (49 atoms): 138 to 155 s each on one H100.", "r²SCAN+rVV10 single point of a clean slab, with the search for lower states, in the DFT code (48 atoms): 245 s on 16 vCPUs (AMD EPYC 9755).", "r²SCAN+rVV10 states of a free atom in the DFT code (1 atoms): 56 s on 8 vCPUs (AMD EPYC).", "r²SCAN+rVV10 single point of a clean slab, for its band edges, in the DFT code (48 atoms): 8 s on one H100.", "r²SCAN+rVV10 single points for the adatom's vibrations in the DFT code, 2 runs (49 atoms): 24 to 32 s each on one H100.", "rev-vdW-DF2 scan of a sheet's lattice constant in the DFT code (3 atoms): 51 s on 8 vCPUs (Intel Xeon).", "rev-vdW-DF2 relaxation of a clean slab, 2 runs (48 atoms): 15 to 245 s each on 16 vCPUs (Intel Xeon).", "rev-vdW-DF2 single point of a clean slab, with the search for lower states, in the DFT code (48 atoms): 75 s on 16 vCPUs (AMD EPYC 9755).", "rev-vdW-DF2 states of a free atom in the DFT code (1 atoms): 26 s on 8 vCPUs (AMD EPYC).", "rev-vdW-DF2 points that settle a saddle, and its search for lower states, in the DFT code (49 atoms): 51 s on one H100.", "rev-vdW-DF2 points that settle a minimum, and its search for lower states, in the DFT code, 3 runs (49 atoms): 32 to 58 s each on one H100.", "PBEsol scan of a sheet's lattice constant in the DFT code (3 atoms): 34 s on 8 vCPUs (Intel Xeon).", "PBEsol relaxation of a clean slab, 2 runs (48 atoms): 13 to 53 s each on 16 vCPUs (AMD EPYC, Intel Xeon).", "PBEsol single point of a clean slab, with the search for lower states, in the DFT code (48 atoms): 61 s on 16 vCPUs (AMD EPYC 9755).", "PBEsol states of a free atom in the DFT code (1 atoms): 15 s on 8 vCPUs (AMD EPYC).", "PBEsol points that settle a saddle, and its search for lower states, in the DFT code (49 atoms): 59 s on one H100.", "PBEsol points that settle a minimum, and its search for lower states, in the DFT code, 3 runs (49 atoms): 35 to 44 s each on one H100.", "HSE06+D3(BJ) single point of a clean slab, with the search for lower states, in the DFT code (48 atoms): 33 s on one H100.", "HSE06+D3(BJ) states of a free atom in the DFT code (1 atoms): 34 s on 8 vCPUs (AMD EPYC).", "HSE06+D3(BJ) single point of a clean slab, for its band edges, in the DFT code (48 atoms): 9 s on one H100.", "HSE06+D3(BJ) single points, with the search for lower states, in the DFT code (49 atoms): 59 s on one H100."]}